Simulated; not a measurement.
{"material": "amorphous Si₆₉Zr₁₆Al₁₅ oxide", "nominal_atomic_percent": {"Al": 5.13, "O": 65.81, "Si": 23.59, "Zr": 5.47}, "how_its_cells_were_made": "The learned potential PET-MAD-S 1.6 cooled 6 melts of about 100 atoms (starting temperature 4000 to 4500 K) at 87 to 98 K/ps, with its pressure corrected to DFT's, to 45% of their starting temperature, and then to 300 K in a few ps. VASP, in r²SCAN+rVV10 without spin, then relaxed each glass's atoms and volume at 0 K. Springs kept the hot anions from pairing. So fast a quench leaves more disorder than a real glass has, and the composition may really crystallise or unmix.", "cell": "Number 3 of 6. One cell's values scatter about the glass's.", "atoms_in_the_cell": {"Al": 6, "O": 65, "Si": 23, "Zr": 5}, "structure": {"method": "A learned potential's quench, last relaxed in r²SCAN+rVV10 by our DFT code.", "cubic_cell_side_angstrom": 11.033, "positions_angstrom": {"Al": [[2.45, 7.73, 4.41], [10.62, 6.73, 9.44], [7.3, 6.17, 8.49], [6.99, 0.71, 9.24], [5.19, 5.15, 7.0], [10.98, 9.44, 10.32]], "O": [[9.22, 10.74, 2.02], [9.89, 8.44, 9.16], [7.54, 2.48, 9.56], [1.02, 4.16, 6.28], [8.09, 4.82, 9.36], [9.37, 0.32, 6.2], [1.55, 8.65, 3.23], [3.41, 5.05, 7.09], [0.96, 7.72, 9.99], [1.28, 3.26, 10.99], [5.3, 5.65, 5.3], [10.97, 1.78, 1.74], [0.9, 6.77, 1.58], [5.09, 8.68, 7.38], [7.11, 0.53, 4.01], [9.46, 3.47, 6.84], [2.13, 0.19, 2.2], [9.72, 10.58, 10.53], [5.23, 4.89, 2.7], [1.42, 8.25, 7.34], [3.88, 2.94, 10.28], [7.78, 9.02, 5.44], [3.55, 8.78, 5.23], [1.4, 9.97, 9.17], [5.45, 2.25, 4.97], [0.56, 9.36, 0.96], [5.99, 7.0, 0.86], [8.29, 6.52, 4.91], [0.75, 0.54, 7.08], [10.04, 6.1, 10.93], [7.66, 10.07, 8.5], [7.78, 4.53, 3.31], [0.25, 10.78, 4.48], [5.3, 10.78, 5.98], [3.17, 10.49, 7.26], [3.16, 4.24, 4.58], [10.93, 6.22, 7.81], [5.5, 6.43, 8.54], [7.64, 7.51, 9.75], [3.04, 8.1, 1.09], [1.38, 6.72, 5.35], [3.03, 2.46, 6.51], [7.07, 1.32, 7.36], [3.57, 6.58, 3.46], [4.61, 0.68, 2.92], [7.32, 0.4, 10.95], [5.52, 3.43, 7.5], [3.2, 5.05, 0.58], [10.1, 4.67, 4.58], [8.14, 7.55, 7.48], [9.6, 3.19, 10.97], [3.17, 2.61, 1.73], [5.53, 8.74, 10.03], [3.93, 0.53, 0.31], [10.9, 4.4, 1.8], [3.34, 7.86, 9.15], [10.21, 7.98, 5.99], [7.09, 5.2, 7.07], [2.57, 1.17, 9.07], [7.74, 9.06, 0.71], [10.91, 2.18, 5.11], [5.17, 0.92, 9.0], [6.33, 2.51, 2.47], [9.49, 6.38, 2.57], [7.16, 4.19, 0.74]], "Si": [[3.93, 1.35, 9.96], [4.24, 9.62, 6.35], [4.34, 5.25, 4.13], [8.49, 10.56, 0.59], [1.53, 8.25, 1.69], [10.63, 3.64, 5.72], [0.46, 7.15, 6.58], [2.63, 4.01, 6.15], [6.69, 8.13, 11.01], [10.57, 5.94, 1.42], [10.85, 0.67, 5.71], [1.92, 0.12, 8.05], [8.95, 5.51, 3.84], [8.35, 8.67, 8.72], [1.88, 8.37, 8.85], [5.86, 1.46, 3.61], [8.12, 3.66, 10.55], [4.88, 7.93, 8.77], [2.85, 3.48, 0.39], [8.62, 7.76, 5.85], [3.45, 0.98, 1.83], [6.65, 4.05, 2.29], [10.95, 3.09, 0.86]], "Zr": [[7.5, 10.93, 5.81], [4.81, 1.7, 6.79], [7.66, 3.35, 7.64], [4.13, 6.52, 1.43], [0.16, 10.99, 2.51]]}}, "density": {"method": "The volume that VASP's r²SCAN+rVV10 gave after the learned potential's quench.", "known_error": "It was 4% from the measured density (root mean square) in 45 oxide glasses and dense films.", "g_per_cm3": 2.85}, "thermal_conductivity": {"method": "Calculated by the harmonic theory of Allen and Feldman, in r²SCAN+rVV10 without spin, by our plane-wave PAW DFT code. That relaxed the cell's atoms again at its volume, to 0.003 eV/Å, and found its force constants by perturbation theory, at 500 eV and Γ. They were interpolated to 4×4×4 wavevectors, with the long-ranged forces of the Born charges. A mode's diffusivity sums its couplings to the others by the heat flux, and we gave that sum's delta function a Gaussian's standard deviation of 1.5 meV, which is four spacings of the lower half of the modes. The modes have Bose–Einstein statistics, and the structure is frozen at every temperature. Anharmonicity, the long free paths of sound waves, any electrons' heat and a film's interfaces are left out.", "known_error": "It usually reads low, and it failed its check on films. For about 55 bulk oxide glasses at room temperature, it gave a median 0.8 of the measured value, and 0.65 to 1.1 for eight in ten. About a quarter of those were measured as diffusivities, which we multiplied by our own heat capacities. For 19 oxide and nitride films the median was 0.8 too, but that range was 0.5 to 1.6, and it predicted the changes between one laboratory's films no better than assuming none. In–Zn and In–Ga–Zn oxides read 0.45 to 0.75, and no oxide of Hf or Zr could be checked. Other temperatures are nearly unchecked, and the cold values can be much lower still, as Si₃N₄'s was at 100 K.", "at_300_k_w_per_m_k": 0.85, "along_x_y_and_z_at_300_k_w_per_m_k": [0.953, 0.784, 0.812], "by_temperature_w_per_m_k": {"100 K": 0.433, "150 K": 0.593, "200 K": 0.706, "250 K": 0.787, "300 K": 0.85, "400 K": 0.936, "500 K": 0.99, "600 K": 1.03}}, "dielectric_response": {"method": "Perturbation theory in r²SCAN+rVV10 by our DFT code, on a shifted 2×2×2 mesh, with the ions' part from the harmonic modes at Γ. One soft mode can dominate that part in a cell.", "known_error": "These weren't themselves checked against measurements. In 356 oxide cells both constants were a median 2% above those of a method in VASP, whose static constant erred by about 25% against measured oxides. That one was 1.6 to 1.8 times too high for five of nine films with much La or Zr, and only 0.4 to 0.6 of the four highest measured constants, those of Nb₂O₅, SrTa₂O₆, LaLuO₃ and a bismuth borate.", "electronic_dielectric_constant": 2.57, "static_dielectric_constant": 5.64, "mean_born_charges_e": {"Al": 2.79, "O": -1.77, "Si": 3.34, "Zr": 4.3}}, "run_times": ["r²SCAN+rVV10 relaxation, perturbation theory with a field and Allen–Feldman sums in our DFT code (99 atoms): 459 s on 16 vCPUs (Intel Xeon)."]}